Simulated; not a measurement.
{"what": "Modifying a surface, as before an etch: added O, on bare Ag(100)", "coverage": "8 O atoms in the cell, which is 6.0 per nm², or 1/2 for each (1×1) cell of the unreconstructed face", "series": "The coverage changes, through 1, 4, 8, 12, 16, 24 and 32 in the cell.", "method": "Plane-wave PAW DFT in our DFT code, with a smooth cutoff centred on 570 eV, a Γ-centred 3×3 mesh, a dipole correction, and Gaussian smearing of 0.2 eV, extrapolated to zero. Slabs and gases were relaxed in r²SCAN+rVV10. RPBE and rev-vdW-DF2 are single points on the r²SCAN+rVV10 structures and lattice, and of those only rev-vdW-DF2 has dispersion. The cell keeps the untreated lattice, so a modified layer can be strained. Energies have no zero-point, thermal or spin–orbit terms, and none is a barrier. Each slab's energy had a search for lower electronic states, spin-polarised ones included. Each gas is the lowest of a few shapes, in each functional's own lowest spin, which needn't be the measured ground state.", "starting_surface": "Ag₈₀, over 132.9 Å². The slab was cut from the bulk crystal, with 5 atomic layers. The lowest 2 are held at the bulk's places.", "search": "Basin hopping with short anneals, on the learned potentials PET-MAD-XS and PET-MAD-S (1.6), which have no spin, tried 13,591 structures, with the added atoms on the surface, in its bonds and beneath it. The lowest structures on like materials and with other added elements were also tried here, first on a learned potential. The surface's own atoms could move, but none was added or lost. A structure didn't count if a molecule had come off, if two like added atoms had bonded, if one lay among the held atoms, or if it stood over 6 Å above the starting top. DFT calculated 16 of them and relaxed 11, with PET-MAD-S choosing the optimiser's steps. DFT ranked them without spin, apart from the few that had a search for lower states. The lowest in this cell needn't be the real surface's form, nor one that it can reach.", "known_errors": "This kind's check against measurements passed for structures, and missed for energies and levels. In r²SCAN+rVV10, 25 bond lengths of adatoms on metals, Si and Ge were off by a mean 1.3% (0.03 Å), and the commonest site was right in all 30 layers, though for I on Ni(100) the lowest structure was a rebuilt one, and not the measured overlayer. It overbound H, O, Cl and I on metals by a mean 12% of the bond to the free atom (0.41 eV in 14 cases, against a mark of 8%), and by 28% in the four with a halogen. On those 14, rev-vdW-DF2 erred by 12% and RPBE by 5%. They take the lowest calculated coverage, which can be below the measured one. In r²SCAN+rVV10, eight changes of a work function, ionisation energy or electron affinity were off by a mean 38% (0.51 eV, against a mark of 25%), and 11 of 12 measured signs were right. The largest error was 87% (2.6 eV), for O on diamond, where the search found a rebuilt layer that the real surface needn't have. Against nine measured enthalpies of reactions among main-group gases, the bare electronic energies were off by a mean 2% (0.16 eV) in r²SCAN+rVV10, 8% in RPBE, 5% in rev-vdW-DF2 and 2% in HSE06. Against four of tungsten's fluorides, which also lack spin–orbit coupling, r²SCAN+rVV10 overbound by a mean 7% (0.9 eV). Removal energies haven't been checked against measurements, and aren't etch rates. They can jump by several eV between coverages, with how well the hole heals. Of about 1,600 whose remaining atoms another calculation also reached, a fifth were over 10% lower with the rest in its lowest known form. RPBE's removal energies can be far below the others'. In one test each on Si, TiN and HfO₂, relaxing the slabs in RPBE at its own volume raised them by 1, 5 and 19% (up to 0.65 eV), which closed under a fifth of that difference. A second search, twice as hard and from another seed, ended over 0.05 eV a cell above or below the first in 3 of 78 plain overlayers, and in 33 of 76 rebuilt layers. Those 33 differed by a median 3% of the mean reaction energy (0.04 eV), and four by over 10%. On the same structures and one k-point, VASP differed from our DFT code by a mean 0.7% in both 173 reaction energies (0.01 eV) and 100 removal energies (0.03 eV).", "lowest_structure_in_r²SCAN+rVV10": "The added atoms lie on the surface, and break none of its back bonds.", "reaction_energies_eV (negative is downhill)": [{"reaction": "1/2 O₂(g) → O(surface)", "mean_from_the_starting_surface": {"r²SCAN+rVV10": -0.85, "RPBE": -0.15, "rev-vdW-DF2": -0.65}, "methods_on_its_sign": "they agree", "mean_from_4_to_8_in_the_cell": {"r²SCAN+rVV10": -0.67, "RPBE": 0.04, "rev-vdW-DF2": -0.48}}, {"reaction": "O(g) → O(surface)", "mean_from_the_starting_surface": {"r²SCAN+rVV10": -3.68, "RPBE": -3.05, "rev-vdW-DF2": -3.73}, "methods_on_its_sign": "they agree"}, {"reaction": "H₂O(g) → O(surface) + H₂(g)", "mean_from_the_starting_surface": {"r²SCAN+rVV10": 1.64, "RPBE": 2.21, "rev-vdW-DF2": 1.77}, "methods_on_its_sign": "they agree"}], "taking_off_an_atom": {"about": "The energy to take one atom of the surface into the gas, alone or with ligands from within 5 Å. PET-MAD-S ranked up to 12 unlike atoms that have enough within that reach, mostly with only their own and the nearest others, and DFT relaxed what the easiest of those left behind. That had no further search, so each value is an upper bound on its reaction's energy in this cell. A lone atom was taken from a modified site. Bonds and moves are net changes, since a like atom can drop into the hole. Only these products were tried.", "from_this_surface": [{"leaves_as": "Ag(g)", "its_unpaired_electrons_in_r²SCAN+rVV10": 1, "energy_eV": {"r²SCAN+rVV10": 3.42, "RPBE": 1.92, "rev-vdW-DF2": 2.86}, "methods_on_the_sign": "they agree", "bonds_cut": {"Ag–Ag": 8, "Ag–O": 2}, "net_bonds_gained_by_the_rest": {"Ag–O": 1}, "atoms_tried": 2, "largest_move_of_the_rest_Å": 0.79}, {"leaves_as": "AgO(g)", "its_unpaired_electrons_in_r²SCAN+rVV10": 1, "energy_eV": {"r²SCAN+rVV10": 4.6, "RPBE": 2.55, "rev-vdW-DF2": 4.01}, "methods_on_the_sign": "they agree", "bonds_cut": {"Ag–Ag": 8, "Ag–O": 4}, "net_bonds_gained_by_the_rest": {"Ag–O": -1}, "its_ligands": "It had 1 of its 1 ligand already.", "atoms_tried": 2, "largest_move_of_the_rest_Å": 0.59}], "from_the_starting_surface": [{"leaves_as": "Ag(g)", "its_unpaired_electrons_in_r²SCAN+rVV10": 1, "energy_eV": {"r²SCAN+rVV10": 3.69, "RPBE": 2.36, "rev-vdW-DF2": 3.23}, "methods_on_the_sign": "they agree", "bonds_cut": {"Ag–Ag": 8}, "atoms_tried": 1, "largest_move_of_the_rest_Å": 0.04}]}, "the_modified_layer": {"about": "All in r²SCAN+rVV10, as means over each group. For the surface's own atoms, two numbers are the values before and after the modification. Bonds are judged by distance. A back bond joins two of the starting surface's atoms, other than H and terminal groups, and counts as broken once it's 25% longer or another atom has gone into it. ICOHP (more negative for a stronger covalent bond, and not a bond energy) and the bond order ICOBI come from our DFT code's own, still provisional projection, and compare only between bonds of the same elements. Bader's charges are left out where their basins are in doubt. Löwdin's depend on the projection, and show only trends.", "added_atoms": [{"atoms": "4 O, bonded to 5 Ag", "height_over_those_Å": 0.56, "Bader_charge_e": -1.01, "Löwdin_charge_e": -1.01, "O–Ag": {"length_Å": 2.192, "range_Å": [2.05, 2.37], "ICOHP_eV": -1.52, "ICOBI": 0.22}}, {"atoms": "4 O, bonded to 4 Ag", "height_over_those_Å": 0.71, "Bader_charge_e": -0.97, "Löwdin_charge_e": -0.97, "O–Ag": {"length_Å": 2.164, "range_Å": [2.06, 2.27], "ICOHP_eV": -1.74, "ICOBI": 0.27}}], "lowest_and_highest_added_atom_over_the_starting_top_Å": [0.3, 0.91], "mean_distance_to_the_nearest_like_added_atom_Å": {"O": 2.99}, "the_surface's_atoms": [{"atoms": "4 Ag, bonded to 1 O of the added atoms", "rise_Å": -0.06, "Bader_charge_e": [0.02, 0.15], "change_of_Löwdin_charge_e": 0.1, "back_bonds_an_atom": {"before": 12.0, "kept": 12.0}, "kept_back_bonds": {"to": "Ag", "length_Å": [2.876, 2.945], "ICOHP_eV": [-0.59, -0.51], "ICOBI": [0.084, 0.074]}}, {"atoms": "16 Ag, bonded to 2 O of the added atoms", "rise_Å": 0.19, "Bader_charge_e": [-0.02, 0.41], "change_of_Löwdin_charge_e": 0.43, "back_bonds_an_atom": {"before": 8.0, "kept": 8.0}, "kept_back_bonds": {"to": "Ag", "length_Å": [2.87, 2.958], "ICOHP_eV": [-0.65, -0.44], "ICOBI": [0.105, 0.066]}}], "broken_back_bonds_in_the_cell": 0}, "levels_eV": {"work_function_before_and_after": {"r²SCAN+rVV10": [4.28, 5.1], "RPBE": [4.05, 4.8], "rev-vdW-DF2": [4.53, 5.29]}, "its_change": {"r²SCAN+rVV10": 0.83, "RPBE": 0.75, "rev-vdW-DF2": 0.76}}, "other_structures": {"others_that_r²SCAN+rVV10_relaxed_to_within_0.01_to_0.2_eV_a_cell": 3, "some_with_other_sites_or_bonds (which needn't be the next lowest)": [{"r²SCAN+rVV10_energy_above_this_one_eV_a_cell": 0.15, "added_atoms": "7 O bonded to 4 Ag; 1 O bonded to 6 Ag, with at least one of those over 0.6 Å above it. Broken bonds of the surface's own: 4."}]}, "structure": {"about": "Relaxed in r²SCAN+rVV10, in Cartesian Å, and without its 48 deepest atoms.", "cell": [[11.53, 0.0, 0.0], [0.0, 11.53, 0.0], [0.0, 0.0, 28.0]], "added": ["O 8.65 2.80 11.03", "O 11.53 8.57 11.03", "O 2.88 2.80 11.03", "O 5.76 8.57 11.03", "O 2.88 11.41 10.43", "O 5.77 5.64 10.43", "O 0.00 5.64 10.42", "O 8.64 11.41 10.42"], "others": ["Ag 1.41 9.99 10.57", "Ag 7.17 9.99 10.57", "Ag 10.06 4.23 10.57", "Ag 4.29 4.23 10.57", "Ag 7.24 4.23 10.57", "Ag 1.48 4.23 10.57", "Ag 10.12 10.00 10.57", "Ag 4.36 10.00 10.57", "Ag 4.21 7.22 10.07", "Ag 1.32 1.46 10.07", "Ag 7.09 1.46 10.07", "Ag 9.97 7.22 10.07", "Ag 10.20 1.46 10.06", "Ag 7.32 7.23 10.06", "Ag 4.44 1.46 10.06", "Ag 1.56 7.23 10.06", "Ag 5.77 11.48 8.16", "Ag 2.88 5.71 8.16", "Ag 0.00 11.48 8.16", "Ag 8.65 5.71 8.16", "Ag 2.88 8.70 8.13", "Ag 5.76 2.93 8.13", "Ag 11.53 2.93 8.13", "Ag 8.65 8.69 8.13", "Ag 2.88 2.91 8.11", "Ag 5.76 8.67 8.11", "Ag 8.65 2.91 8.11", "Ag 11.53 8.67 8.11", "Ag 2.88 11.52 8.06", "Ag 5.76 5.75 8.06", "Ag 11.53 5.75 8.06", "Ag 8.65 11.52 8.06"]}, "run_times": ["r²SCAN+rVV10 relaxation of the starting surface in our DFT code, with other functionals' single points (80 atoms): 1,541 s on 16 vCPUs (AMD EPYC).", "r²SCAN+rVV10 relaxations of a gas in our DFT code, with other functionals' single points, 6 runs (1 to 3 atoms): 29 to 800 s each on 8 vCPUs (AMD EPYC, Intel Xeon).", "relaxations with the treatment undone, on the learned potential PET-MAD-S (1.6): 25 s on 32 vCPUs (AMD EPYC 9755).", "r²SCAN+rVV10 relaxations of the surfaces that products leave behind, in our DFT code, with other functionals' single points, 2 runs (79 to 86 atoms): 731 to 4,604 s each on 32 vCPUs (AMD EPYC, AMD EPYC 9755).", "basin hopping on the learned potentials PET-MAD-XS and PET-MAD-S (1.6), 2 runs (88 atoms): 1,238 to 1,298 s each on 16 vCPUs (AMD EPYC).", "r²SCAN+rVV10 relaxations of a coverage's candidates in our DFT code, with other functionals' single points (88 atoms): 5,513 s on 32 vCPUs (AMD EPYC).", "relaxations with a learned potential, and not DFT, 3 runs (88 atoms): 1 to 4 s each on one shared H100."]}